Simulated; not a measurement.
{"material": "Ce(111) on NiGe(011) (MnP structure)", "family": "metal films on ceramics with which they would react", "design": {"metal": "Ce(111)", "substrate": "NiGe(011)"}, "method": "The DFT code. r²SCAN+rVV10 with PAW at 450 eV, with spin where the film is Fe, Co, Ni or Cr. A film of four planes (six for Ga, Sb and Bi) is strained to share a cell with the ceramic's slab, usually of up to 140 atoms. PET-MAD picks the best of 16 placings, and DFT relaxes the ceramic's upper half and the film's two nearest planes, with the rest of the film rigid. Barriers use the bulk's HSE06 band edges. Each material's crystal, surface energy and band edges were calculated once beforehand, and aren't among a design's timed runs.", "check_against_measurements": {"summary": "This method failed its check. On 45 pairs that would react, changes in the work of adhesion were 1.3 J/m² from those of liquid drops, mostly read at second hand, where 0.45 was allowed and predicting none gives 0.94. Under half of the large changes had the right sign. The drops' works were divided by 0.78, for temperature. A real drop lies on the products of its reaction, while this film lies on the unreacted crystal. The angle was not scored, and the height and any barrier are unchecked.", "properties": {}}, "no_result": "A structure did not settle.", "run_times": ["search of a film's placings with PET-MAD (156 atoms): 181 s on 16 vCPUs (AMD EPYC).", "r²SCAN+rVV10 relaxation of a slab, 12 runs (60 to 156 atoms): 5,031 to 9,379 s each on 16 vCPUs (Intel Xeon).", "r²SCAN+rVV10 relaxation of a slab (96 atoms): 94 s on 16 vCPUs (AMD EPYC)."]}